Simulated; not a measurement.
{"formula": "Rh2FeIn", "space_group": "P4/mmm", "property": "Bader charges", "method": {"name": "r²SCAN, with Bader's analysis of the density", "program": "our DFT code", "known_error": "In our tests on over 100 crystals, our DFT code's and VASP's mean charges of an element differed by 0.01 e in the median, and by about 0.3 e at most, in perchlorates, where our DFT code's match a calculation with all the electrons."}, "notes": ["A Bader charge is not an oxidation state: in a salt it's usually smaller, and in an alloy it also counts how the atoms share the space.", "Our own script averages the atoms' charges, and gives any maximum of the density on a bond between two like atoms of a non-metal or metalloid to those atoms.", "Electrons between the atoms, as in an electride, count as an atom's unless the density has a maximum there.", "The remaining notes are on the crystal's structure and ground state.", "r²SCAN puts the magnetic metals Cr, Fe and Co too low in energy beside many of their compounds, so one that has been made can seem unstable, most of all where that element is among its competing phases.", "r²SCAN can give a metal moments that are too large, or that the real one lacks, and can choose the wrong order."], "caution": "The crystal's structure or ground state is in some doubt; see the notes after the results.", "structure": {"cell": {"a": 4.349, "c": 3.15}, "sites": [["Rh", "2e", 0, 0.5, 0.5], ["Fe", "1a", 0, 0, 0], ["In", "1c", 0.5, 0.5, 0]], "relaxed_in": "r²SCAN", "starting_structure": "a calculated one from the Alexandria database"}, "values": {"mean_charges_e": {"Rh": -0.69, "Fe": 0.7, "In": 0.69}, "mean_basin_volumes_Å3": {"Rh": 17.3, "Fe": 11.2, "In": 13.8}}, "ground_state": {"method": "r²SCAN", "program": "our DFT code", "energy_above_hull_meV_per_atom": 50, "magnetic_order": "antiferromagnetic"}, "notes_on_the_results": {"notes": ["The remaining notes are on the crystal's structure and ground state.", "Another structure of this formula, one from the Materials Project in space group Fm-3m, lies 31 meV per atom below the crystal."]}, "run_times": {"this_property": ["Our DFT code, r²SCAN single point with Bader charges (8 atoms, 720 k-points, spin-polarised): 59 s on 4 vCPUs (Intel Xeon)."]}}